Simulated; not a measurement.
{"formula": "NiMnFeO4", "space_group": "Imma", "property": "dielectric response", "method": {"name": "PBEsol+U (U = 3.5 eV on Fe, 3.9 eV on Mn and 6.2 eV on Ni) perturbation theory, at 0 K, in its magnetic order", "program": "dft", "known_error": "In our tests of PBEsol on magnetic insulators, nearly all with a U, the electronic permittivity was typically 17% above the measured one (17 crystals, whose mean errors ran from 5 to 40%), and the static one typically 15% off, mostly too high, and at worst by about 43% (19, many measured at room temperature)."}, "notes": ["The remaining notes are on the crystal's structure and ground state.", "In our tests on oxides, the gap in r²SCAN with a U missed measured ones by 0.5 eV on average, and was about as often too wide as too narrow.", "r²SCAN+U can choose the wrong magnetic order, or give one to a crystal that really has none."], "caution": "Some of these results are doubtful; see the notes after them.", "structure": {"cell": {"a": 5.935, "b": 6.049, "c": 8.116}, "sites": [["Ni", "4c", 0.25, 0.25, 0.25], ["Mn", "4a", 0, 0, 0], ["Fe", "4e", 0, 0.25, 0.6341], ["O", "8h", 0, 0.0137, 0.2338], ["O", "8i", 0.2381, 0.25, 0.9977]], "relaxed_in": "r²SCAN+U (U = 2.4 eV on Ni, 1.7 eV on Mn and 2.5 eV on Fe)", "starting_structure": "a calculated one from the Materials Project"}, "values": {"static_permittivity": null, "electronic_permittivity": null, "ionic_permittivity": null, "refractive_index": null, "principal_refractive_indices": null, "birefringence": null, "reflectance_below_the_gap": null, "electronic_polarisability_Å3_per_formula_unit": null, "static_permittivity_tensor": null, "electronic_permittivity_tensor": null, "born_charges_e": null, "infrared_active_frequencies_cm-1": null, "permittivity_that_each_adds": null, "other_optical_frequencies_cm-1": null, "highest_polar_longitudinal_frequency_cm-1": null}, "ground_state": {"method": "r²SCAN+U", "program": "dft", "energy_above_hull_meV_per_atom": 4, "magnetic_order": "ferrimagnetic"}, "notes_on_the_results": {"notes": ["In r²SCAN+U the gap is under 0.3 eV, so the crystal was relaxed again in PBEsol+U, with a U of 3.5 eV on Fe, 3.9 eV on Mn and 6.2 eV on Ni. These results are for that crystal, and the structure that is given is the one from which it began. The new cell is 0.3% smaller, and its gap on the k-mesh is 0.09 eV.", "The numbers that follow are only as calculated, and are too unsure to count as results. In PBEsol+U the gap is only 0.09 eV, under our limit of 0.1 eV, below which the response to a field may not be converged.", "Electronic permittivity ε∞, with the ions held: 8.08 along a, 7.47 along b and 7.85 along c, with a mean of 7.80. Well below the gap and above the vibrations, the mean gives a refractive index of 2.793, and the birefringence is 0.108. The least direct gap is only 0.34 eV in PBEsol+U, whose gaps are usually too narrow, so the electronic permittivity and the figures that grow with it may be too large. In our tests r²SCAN's ε∞ was 7% above measurement in GaAs, but 29% in Cu₂O, whose band edge has d states.", "Born charges in e, as means over directions: Ni +2.07 (principal values +1.72, +2.13 and +2.35), Mn +3.24 (principal values +2.86, +2.98 and +3.89), Fe +3.37 (principal values +2.83, +3.64 and +3.64), O1 −2.09 (principal values −3.24, −1.76 and −1.27), O2 −2.25 (principal values −3.40, −1.81 and −1.54).", "The static permittivity is too unsure to count as a result. A vibration at Γ is imaginary, at 248i cm⁻¹, so in PBEsol+U the crystal would distort, unless zero-point motion or heat holds it. The ions' response holds only at a minimum. Moving the atoms along the vibration at 248i cm⁻¹ would lower the space group to C2/c. As calculated, the static permittivity would be 14.1 along a, 13.3 along b and 14.1 along c, with a mean of 13.8.", "Optical vibrations at Γ, without the longitudinal shift, run from 248i to 673 cm⁻¹, and number 39. Other imaginary ones lie at 129i cm⁻¹. The lowest optical vibration's kinetic energy is 100% O, and the highest one's 100% O. With the field that a long polar wave brings, the highest frequency in any direction is 699 cm⁻¹, and that vibration's kinetic energy is 77% O and 16% Mn.", "By site, the lowest vibration's kinetic energy is 100% O2."]}, "run_times": {"this_property": ["PBEsol+U single point, 4 runs (14 atoms, spin-polarised): from 7 s (45 k-points, light settings) to 11 s (4×4×4 k-mesh) on 4 vCPUs (AMD EPYC), summing to 36 s.", "PBEsol+U single point (14 atoms, 576 k-points, spin-polarised): 15 s on 16 vCPUs (AMD EPYC).", "PBEsol+U search for the lowest filling of the orbitals, 2 runs (14 atoms, 16 k-points, spin-polarised, light settings): 6 to 8 s each on 4 vCPUs (AMD EPYC).", "PBEsol+U relaxation (14 atoms, 288 k-points, spin-polarised, 5 steps): 16 s on 16 vCPUs (AMD EPYC).", "PBEsol+U single point with band energies, 2 runs (14 atoms, 576 k-points, spin-polarised): 15 s (bands at 24 k-points) and 25 s (bands at 244 k-points) on 16 vCPUs (AMD EPYC).", "PBEsol+U DFPT Γ-point phonons, permittivity and Born charges with their ground state (14 atoms, 288 k-points, 972-point k-mesh for the density and further k-points of its own for the field's response, spin-polarised): 3.0 min on 32 vCPUs (AMD EPYC).", "Together these used 2.0 vCPU-hours."]}}